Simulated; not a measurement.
{"formula": "Ni2HfSb", "space_group": "P6_3/mmc", "property": "orbital make-up of the electronic states", "method": {"name": "r²SCAN, with Löwdin's projections of the states", "program": "our DFT code", "known_error": "In our tests on 61 crystals, our DFT code and VASP agreed within 0.05 eV on a centre and 1 point on a share nine times in ten, but another choice of orbitals often changes a share by 10 to 60% of itself, and typically moves a centre by 0.1 eV, or by 0.3 for an early metal's d and 0.7 for a metal's p."}, "notes": ["Our DFT code projects the states on free atoms' orbitals, made orthogonal by Löwdin's method, and our own script averages over energy, so counts and shares are approximate.", "A shell's centre is the mean energy of the middle 80% of its filled states, over all its element's atoms, and its marks are the means around their 10% and 90% points. Its count includes its share of the bonds, so a formally empty shell has one too.", "Energies are from the Fermi level, and states are counted down to −12 eV, or −17 for Hf 5d, Sb 5s and Sb 5p. A shell may have gaps between its marks, so its centre is a mean and needn't be a level. Weight in a distant band can pull a mark far out, and the centre too.", "Densities of states are of both spins, and are converged to about 5%, except beside narrow peaks and in dips. Those at the Fermi level are averaged over about 0.1 eV, so beside a steep edge they take in its tail.", "The rest of the states lies in shells that aren't named, such as most elements' outer s, or in no orbital, as between the atoms. Most metals' empty p shells aren't projected on, so their neighbours' counts and shares take in part of that weight.", "These states are calculated without spin–orbit coupling, which would split Hf 5d and Sb 5p."], "caution": "The crystal's structure or ground state is in some doubt; see the notes after the results.", "structure": {"cell": {"a": 4.178, "c": 8.232}, "sites": [["Ni", "4f", "1/3", "2/3", 0.5966], ["Hf", "2c", "1/3", "2/3", 0.25], ["Sb", "2a", 0, 0, 0]], "relaxed_in": "r²SCAN", "starting_structure": "a calculated one from the Materials Project"}, "values": {"filled_shells": {"Ni 3d": {"electrons_per_atom": 8.9, "centre_eV": -2.17, "lower_mark_eV": -3.6, "upper_mark_eV": -1.0}, "Hf 5d": {"electrons_per_atom": 3.2, "centre_eV": -2.82, "lower_mark_eV": -6.9, "upper_mark_eV": -0.6}, "Sb 5s": {"electrons_per_atom": 1.5, "centre_eV": -10.93, "lower_mark_eV": -12.0, "upper_mark_eV": -6.6}, "Sb 5p": {"electrons_per_atom": 3.7, "centre_eV": -4.55, "lower_mark_eV": -6.8, "upper_mark_eV": -1.2}}, "states_at_the_fermi_level_per_eV_per_atom": 0.66, "mean_states_per_eV_per_atom_in_ranges_from_the_fermi_level": {"−1.5 to 0 eV": 0.98, "−0.3 to 0 eV": 0.88, "0 to 0.3 eV": 0.44, "0 to 1.5 eV": 0.25}, "shares_at_the_fermi_level_percent": {"Ni 3d": 54, "Hf 5d": 27, "Sb 5p": 13, "Sb 5s": 1, "the rest": 5}, "states_at_the_fermi_level_per_eV_per_atom_of_its_element": {"Ni 3d": 0.71, "Hf 5d": 0.72, "Sb 5s": 0.019, "Sb 5p": 0.35}}, "ground_state": {"method": "r²SCAN", "program": "our DFT code", "energy_above_hull_meV_per_atom": 50, "magnetic_order": "none"}, "notes_on_the_results": {"notes": ["Within 1.5 eV of the Fermi level the density of states, per eV and atom and averaged over about 0.1 eV, is highest (2.16) at −1.40 eV. Within 1.5 eV of the Fermi level it is lowest (0.12) at +0.75 eV.", "The remaining notes are on the crystal's structure and ground state.", "Learned potentials relaxed some other structures of this formula and put them higher, and DFT didn't calculate them, so one may still be lower."]}, "run_times": {"this_property": ["Our DFT code, r²SCAN single point with density of states (8 atoms, 500 k-points, 2,592-point k-mesh for the density of states): 28 s on 4 vCPUs (AMD EPYC)."]}}